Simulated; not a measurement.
{"formula": "EuGd(PO4)2", "space_group": "I-4m2", "property": "Bader charges", "method": {"name": "r²SCAN, with Bader's analysis of the density", "program": "our DFT code", "known_error": "In our tests on over 100 crystals, our DFT code's and VASP's mean charges of an element differed by 0.01 e in the median, and by about 0.3 e at most, in perchlorates, where our DFT code's match a calculation with all the electrons."}, "notes": ["A Bader charge is not an oxidation state: in a salt it's usually smaller, and in an alloy it also counts how the atoms share the space.", "Our own script averages the atoms' charges, and gives any maximum of the density on a bond between two like atoms of a non-metal or metalloid to those atoms.", "The remaining notes are on the crystal's structure and ground state.", "r²SCAN puts Eu's filled 4f levels too high, which narrows the gap of a compound of divalent Eu or closes it, and its volume can be 5% too small. It also binds trivalent Eu too weakly, by about 0.6 eV for each Eu atom beyond its usual error, in our test against measurement.", "Beside the open 4f shell of trivalent Ce, Eu or Yb, the gap in r²SCAN usually opens at the 4f levels, and was 4 to 8 times too narrow in our tests on five oxides.", "r²SCAN can choose the wrong magnetic order, or give one to a crystal that really has none."], "caution": "The crystal's structure or ground state is in some doubt; see the notes after the results.", "structure": {"cell": {"a": 7.013, "c": 6.115}, "sites": [["Eu", "2a", 0, 0, 0], ["Gd", "2c", 0, 0.5, 0.25], ["P", "2b", 0, 0, 0.5], ["P", "2d", 0, 0.5, 0.75], ["O", "8i", 0.1731, 0, 0.6557], ["O", "8i", 0.3277, 0, 0.0934]], "relaxed_in": "r²SCAN", "starting_structure": "a calculated one, made by putting other elements into a structure from the Materials Project or the Crystallography Open Database and relaxing it with the learned potential PET-OMat"}, "values": {"mean_charges_e": {"Eu": 2.22, "Gd": 2.29, "P": 3.88, "O": -1.53}, "mean_basin_volumes_Å3": {"Eu": 14.3, "Gd": 13.8, "P": 2.8, "O": 14.6}}, "ground_state": {"method": "r²SCAN", "program": "our DFT code", "energy_above_hull_meV_per_atom": 3, "magnetic_order": "ferromagnetic", "kind_of_order_is_decided_in_this_method": false}, "notes_on_the_results": {"notes": ["The remaining notes are on the crystal's structure and ground state.", "Its Eu has a moment of about 6 μB, which marks it as trivalent, or nearly so. The real trivalent ion has no moment in its ground state, since its orbital moment, which is left out here, cancels its spin. r²SCAN also puts its one empty majority-spin 4f level at or just above the Fermi level, which closes any real gap or makes it far too narrow.", "The magnetic order is undecided, since the lowest states are too close to rank with confidence.", "A distortion to a lower symmetry shifts atoms by up to 0.02 Å, which is averaged out in the structure that is given."]}, "run_times": {"this_property": ["Our DFT code, r²SCAN single point with Bader charges, 2 runs (24 atoms, 128 k-points, spin-polarised): 6.5 to 9.2 min each on 16 vCPUs."]}}